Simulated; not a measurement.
{"formula": "YNi(SO4)(OH)3", "space_group": "Pnma", "property": "band gap and magnetic moments under pressure", "method": {"name": "r²SCAN+U (U = 2.4 eV on Ni), from cells of slightly less and more volume with the shape and atoms relaxed, at 0 K", "program": "dft", "known_error": "In our tests of r²SCAN on nine mostly stiff crystals without moments, the gap's dE/d ln V was on average 1.0 eV from the measured one and its dE/dP 7 meV per GPa, though a soft crystal's error per GPa can be many times that, and those tests say nothing of a magnet's slopes."}, "notes": ["The remaining notes are on the crystal's structure and ground state.", "In our tests on oxides of divalent Mn or Ni, the gap in r²SCAN with a U was mostly too narrow, by up to 1.8 eV.", "r²SCAN+U can choose the wrong magnetic order, or give one to a crystal that really has none."], "values": {"gap_slope_with_pressure_meV_per_GPa": -26.5, "gap_slope_with_log_volume_eV": 2.15, "least_direct_gap_slope_with_log_volume_eV": 2.09, "log_moment_slope_with_log_volume": 0.01, "hydrostatic_bulk_modulus_GPa": 81.0}, "structure": {"cell": {"a": 6.965, "b": 7.249, "c": 10.301}, "sites": [["Y", "4c", 0.2395, 0.25, 0.1977], ["Ni", "4a", 0, 0, 0], ["H", "4c", 0.23, 0.25, 0.9264], ["H", "8d", 0.0235, 0.0485, 0.7622], ["S", "4c", 0.1205, 0.25, 0.5542], ["O", "4c", 0.0517, 0.25, 0.4171], ["O", "4c", 0.1268, 0.25, 0.9901], ["O", "4c", 0.4602, 0.25, 0.853], ["O", "8d", 0.0467, 0.5665, 0.8081], ["O", "8d", 0.2372, 0.082, 0.576]], "relaxed_in": "r²SCAN+U (U = 2.4 eV on Ni)", "starting_structure": "a measured one from the Crystallography Open Database"}, "ground_state": {"method": "r²SCAN+U", "program": "dft", "energy_above_hull_meV_per_atom": 0, "band_gap_eV": 4.42, "magnetic_order": "antiferromagnetic"}, "notes_on_the_results": {"notes": ["With 2% less and more volume (steps of 0.02 in ln V), and the shape and atoms relaxed, in the same magnetic order, the pressure changes by +1.71 and −1.53 GPa, which is a bulk modulus of 81.0 GPa. Each 1% of volume changes a by 0.24%, b by 0.43% and c by 0.33%.", "The r²SCAN+U gap changes by −44 meV when squeezed and by +42 meV when stretched, so dE/d ln V is 2.15 eV and dE/dP is −26.5 meV per GPa.", "The least direct gap changes by −43 meV when squeezed and by +41 meV when stretched, so its dE/d ln V is 2.09 eV and its dE/dP is −25.8 meV per GPa.", "The integral of the spin density's size, which is 0.16 μB per atom, changes by −0.03% when squeezed and by +0.03% when stretched, so d ln m/d ln V is 0.01."]}, "run_times": {"this_property": ["r²SCAN+U relaxation in a fixed cell, 6 runs (52 atoms, 90 k-points, spin-polarised): from 80 s (5 steps) to 5.1 min (6 steps) on 16 vCPUs, summing to 17 min.", "r²SCAN+U single point with band energies, 3 runs (52 atoms, 90 k-points, bands at 40 k-points, spin-polarised): 59 to 88 s each on 16 vCPUs, summing to 3.8 min.", "Together these used 5.4 vCPU-hours."]}}